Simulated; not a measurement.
{"formula": "MgHgSe2", "space_group": "R3m", "property": "shifts of the vibrations at Γ with pressure", "method": {"name": "harmonic modes at Γ, from force constants by displacements in r²SCAN+rVV10, in cells with 2% less and more volume, with the shape and atoms relaxed", "program": "The DFT code, with our own scripts for the modes and their slopes", "known_error": "In our tests on 14 insulators without moments, half of 62 measured slopes, all under 10 cm⁻¹ per GPa, were met within 0.4, and nine in ten within 1.1."}, "notes": ["A Grüneisen parameter is −d ln ν/d ln V, and a slope is that times the frequency over the bulk modulus, both at zero pressure and 0 K.", "Under 50 cm⁻¹ neither a Grüneisen parameter nor a slope counts as a value, since a small error in the forces can change them much.", "In our tests, two codes' Grüneisen parameters differed by up to 0.15 for lines above 170 cm⁻¹, and mostly by up to 0.4 for those from 90 to 150, and none under 90 was compared. For a line near 90 cm⁻¹ that pressure softens fast, they were −5.9 and −4.4.", "Polar modes are taken at their transverse frequencies.", "The values leave out spin–orbit coupling.", "The remaining notes are on the crystal's structure and ground state.", "Without spin–orbit coupling, a narrow gap in r²SCAN+rVV10 of a compound of Sb, Te, Hg or Tl can be too wide as well as too narrow."], "values": {"highest_mode_slope_cm-1_per_GPa": 9.9, "highest_mode_gruneisen_parameter": 1.84, "least_gruneisen_parameter_of_modes_from_50_cm-1": 1.06, "modes": [{"frequency_cm-1": 31, "symmetry": "E", "allowed_in": "Raman and infrared", "gruneisen_parameter": null, "slope_cm-1_per_GPa": null, "kinetic_energy_and_motion": "Se 56%, Hg 27%, Mg 17%"}, {"frequency_cm-1": 116, "symmetry": "A1", "allowed_in": "Raman and infrared", "gruneisen_parameter": 1.3, "slope_cm-1_per_GPa": 2.9, "kinetic_energy_and_motion": "Se 50%, Hg 44%; stretches Hg–Se"}, {"frequency_cm-1": 141, "symmetry": "E", "allowed_in": "Raman and infrared", "gruneisen_parameter": 1.9, "slope_cm-1_per_GPa": 5.2, "kinetic_energy_and_motion": "Se 79%, Hg 21%; stretches Hg–Se"}, {"frequency_cm-1": 170, "symmetry": "A1", "allowed_in": "Raman and infrared", "gruneisen_parameter": 1.06, "slope_cm-1_per_GPa": 3.5, "kinetic_energy_and_motion": "Se 94%; stretches Hg–Se"}, {"frequency_cm-1": 276, "symmetry": "A1", "allowed_in": "Raman and infrared", "gruneisen_parameter": 1.46, "slope_cm-1_per_GPa": 7.8, "kinetic_energy_and_motion": "Mg 85%; stretches Mg–Se"}, {"frequency_cm-1": 276, "symmetry": "E", "allowed_in": "Raman and infrared", "gruneisen_parameter": 1.84, "slope_cm-1_per_GPa": 9.9, "kinetic_energy_and_motion": "Mg 76%, Se 24%; stretches Mg–Se"}], "bulk_modulus_GPa": 51, "percent_change_of_axes_for_1_percent_of_volume": {"a": 0.32, "c": 0.37}}, "structure": {"cell": {"a": 4.284, "c": 20.745}, "sites": [["Mg", "3a", 0, 0, 0], ["Hg", "3a", 0, 0, 0.4967], ["Se", "3a", 0, 0, 0.3684], ["Se", "3a", 0, 0, 0.876]], "relaxed_in": "r²SCAN+rVV10", "starting_structure": "a calculated one from the Alexandria database"}, "ground_state": {"method": "r²SCAN+rVV10", "program": "dft", "energy_above_hull_meV_per_atom": 36, "magnetic_order": "none"}, "notes_on_the_results": {"notes": ["A separate calculation of its harmonic spectrum, by frozen waves, found no imaginary mode at its own wavevectors."]}, "run_times": {"this_property": ["r²SCAN+rVV10 relaxation in a fixed cell, 5 runs (4 atoms, 392 k-points): from 11 s (2 steps) to 18 s (3 steps) on 4 vCPUs (AMD EPYC), summing to 69 s.", "r²SCAN+rVV10 finite-difference Γ-point phonons with their ground state, 4 runs (4 atoms): from 26 s (392 k-points) to 74 s (1,372 k-points) on 16 vCPUs (AMD EPYC), summing to 3.7 min.", "Together these used 64 vCPU-minutes."]}}